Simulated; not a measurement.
{"formula": "Mn2Pd6Ag", "space_group": "C2/m", "property": "Bader charges", "method": {"name": "r²SCAN, with Bader's analysis of the density", "program": "our DFT code", "known_error": "In our tests on over 100 crystals, our DFT code's and VASP's mean charges of an element differed by 0.01 e in the median, and by about 0.3 e at most, in perchlorates, where our DFT code's match a calculation with all the electrons."}, "notes": ["Sites are numbered by element in the order of the structure's list, and are given only where an element's atoms differ by 0.05 e or more.", "A Bader charge is not an oxidation state: in a salt it's usually smaller, and in an alloy it also counts how the atoms share the space.", "Our own script averages the atoms' charges, and gives any maximum of the density on a bond between two like atoms of a non-metal or metalloid to those atoms.", "Electrons between the atoms, as in an electride, count as an atom's unless the density has a maximum there.", "The remaining notes are on the crystal's structure and ground state.", "r²SCAN can give a metal moments that are too large, or that the real one lacks, and can choose the wrong order."], "structure": {"cell": {"a": 8.607, "b": 4.005, "c": 8.245, "beta": 106.3}, "sites": [["Mn", "4i", 0.3246, 0, 0.7697], ["Pd", "4i", 0.0036, 0, 0.334], ["Pd", "4i", 0.3342, 0, 0.4449], ["Pd", "4i", 0.3363, 0, 0.1104], ["Ag", "2a", 0, 0, 0]], "relaxed_in": "r²SCAN", "starting_structure": "a calculated one from the Alexandria database"}, "values": {"mean_charges_e": {"Mn": 0.95, "Pd": -0.31, "Ag": -0.04}, "charges_of_unlike_sites_e": {"Pd1": -0.29, "Pd2": -0.26, "Pd3": -0.38}, "mean_basin_volumes_Å3": {"Mn": 11.2, "Pd": 16.4, "Ag": 15.8}}, "ground_state": {"method": "r²SCAN", "program": "our DFT code", "energy_above_hull_meV_per_atom": 26, "magnetic_order": "antiferromagnetic"}, "run_times": {"this_property": ["Our DFT code, r²SCAN single point with Bader charges (9 atoms, 675 k-points, spin-polarised): 81 s on 16 vCPUs (AMD EPYC)."]}}